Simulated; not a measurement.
{"formula": "La3MoO6", "space_group": "R-3", "property": "relaxed structure and formation energy", "method": {"name": "r²SCAN+U (U = 2.7 eV on Mo)", "program": "our DFT code", "known_error": "On oxides and halides with a U in our tests, it missed measured formation enthalpies by 0.03 eV per atom and volumes by 1% on average. Its competing phases and elements may have used any of our builds. Put on one zero, their energies agreed within 0.13 meV per atom in nine of ten, but about one magnetic run in fifty ended in another state."}, "notes": ["DFT took every step of the relaxation. No distortion of lower symmetry was looked for, except any that an order of spins or orbitals brings, so the crystal may be unstable against one.", "The hull is built from a list of measured and predicted phases of these elements, in the same method. Most of those were relaxed by a learned potential and then loosely by DFT, which in a few left the potential's cell as it was.", "The energies of the metals with a U, and of O₂, F₂ and Cl₂, each have a shift that is fitted to measured formation enthalpies.", "A label such as Mo1 counts that element's sites, in the structure's order.", "The formation energy is relative to double hcp La, Mo's fitted energy and O₂'s fitted energy.", "Our list of phases has no other structure of this formula, so none was compared.", "In r²SCAN+U, our DFT code puts Mo₂O₃, of which our lists have no measured sample, 0.2 eV per Mo below a mixture of Mo and MoO₂, with the metal at its fitted energy. VASP, whose U acts on other orbitals, puts it 0.1 eV above. So the energy of a reaction in which trivalent Mo changes its valence is unsure by a few tenths of an eV per Mo, which can bear on the energy above the hull. The U also works against Mo–Mo bonds, and removes the pairs of MoO₂'s measured structure.", "Its gap is called direct or indirect in the zone of the magnetic cell, which is twice as large as the crystal's primitive cell and folds its bands.", "The gap in r²SCAN+U may be too narrow, but a U on Mo or W can also open a gap in a crystal that is really a metal.", "r²SCAN+U can choose the wrong magnetic order, or give one to a crystal that really has none."], "caution": "Some of these results are doubtful; see the notes after them.", "structure": {"cell": {"a": 10.1, "c": 11.221}, "sites": [["La", "18f", 0.0417, 0.2668, 0.2], ["Mo", "3a", 0, 0, 0], ["Mo", "3b", 0, 0, 0.5], ["O", "18f", 0.0279, 0.1851, 0.888], ["O", "18f", 0.0325, 0.2049, 0.405]], "relaxed_in": "r²SCAN+U (U = 2.7 eV on Mo)", "before_relaxation": {"source": "a calculated one from the Alexandria database", "space_group": "R-3", "cell": {"a": 10.126, "c": 11.388}, "sites": [["La", "18f", 0.0411, 0.2664, 0.2023], ["Mo", "3a", 0, 0, 0], ["Mo", "3b", 0, 0, 0.5], ["O", "18f", 0.0275, 0.1847, 0.8851], ["O", "18f", 0.0323, 0.2074, 0.4051]]}}, "values": {"formation_energy_eV_per_atom": -3.319, "energy_above_hull_meV_per_atom": 45, "band_gap_eV": 2.95, "gap_is_direct": false, "least_direct_gap_eV": 2.96, "density_g_per_cm3": 6.12, "volume_Å3_per_atom": 16.52, "magnetic_order": "antiferromagnetic", "kind_of_order_is_decided_in_this_method": false, "net_moment_μB_per_formula_unit": 0.0, "dimensions_of_bonding": 3, "is_polar": false, "nearest_neighbours_Å": {"Mo–O": 2.15, "La–O": 2.37}, "neighbours": {"La": "6 O at 2.37 to 2.47 Å", "Mo1": "6 O at 2.15 Å [MoO₆ octahedron]", "Mo2": "6 O at 2.20 Å [MoO₆ octahedron, angles 81 to 99°]", "O1": "1 Mo at 2.15 Å and 3 La (2 at 2.43 and 1 at 2.45 Å)", "O2": "1 Mo at 2.20 Å and 3 La (1 at 2.37, 1 at 2.46 and 1 at 2.47 Å)"}, "shortest_distances_of_other_pairs_Å": {"La–Mo": 3.37, "La–La": 3.69}, "lowest_mixture_of_other_formulas": [{"formula": "La2O3", "space_group": "P-3m1", "share_of_atoms": 0.5, "formation_energy_eV_per_atom": -3.771, "structure_is_from": "the Materials Project"}, {"formula": "LaMoO3", "space_group": "Pnma", "share_of_atoms": 0.5, "formation_energy_eV_per_atom": -2.956, "structure_is_by_analogy": true}], "energy_above_that_mixture_meV_per_atom": 45}, "notes_on_the_results": {"notes": ["The lowest orders that were compared lie within 1 meV per magnetic atom of each other, so in this method the crystal would order only below about 10 K, if at all, unless other pairs of spins couple more strongly.", "Through its 6 O, La shares edges with 4 La and 2 Mo, and corners with 4 La (La–O–La 115 to 126°) and 2 Mo. Through its 6 O, each Mo shares edges with 6 La, and corners with 6 La.", "Started from a learned potential's guess instead, DFT relaxes the crystal into another form, which isn't clearly lower.", "The magnetic order is undecided, since the lowest states are too close to rank with confidence.", "Occupations of the d shells' natural orbitals, out of 1 for each spin, with U = 2.7 eV on Mo: Mo1, majority 0.98, 0.96 × 2, 0.30 × 2 and minority 0.26 × 2, 0.11 × 3; Mo2, majority 0.98 × 3, 0.29 × 2 and minority 0.24 × 2, 0.10 × 2, 0.08."]}, "run_times": {"relaxation_and_ground_state": ["The learned potential PET-MAD, first guess at the structure, which DFT may not use (20 atoms): 14 s on 4 vCPUs (AMD EPYC).", "Our DFT code, r²SCAN+U single point, 8 runs (20 atoms): from 8 s (3×3×3 k-mesh, spin-polarised, light settings) to 30 s (54 k-points, spin-polarised) on 4 vCPUs (AMD EPYC), summing to 2.3 min.", "Our DFT code, r²SCAN+U single point, 22 runs (spin-polarised): from 7 s (20 atoms, 81 k-points, light settings) to 2.0 min (80 atoms, 32 k-points, light settings) on 16 vCPUs, summing to 9.8 min.", "Our DFT code, r²SCAN+U search for the lowest filling of the orbitals, 2 runs (20 atoms, 3×3×3 k-mesh, spin-polarised, light settings): 13 s to 5.8 min each on 4 vCPUs (AMD EPYC).", "Our DFT code, r²SCAN+U relaxation, 3 runs (20 atoms, spin-polarised): from 9 s (3×3×3 k-mesh, 4 steps) to 25 s (81 k-points, 7 steps) on 16 vCPUs (AMD EPYC), summing to 47 s.", "Our DFT code, r²SCAN+U single point (20 atoms, 32 k-points, light settings): 13 s on 4 vCPUs (AMD EPYC).", "Our DFT code, r²SCAN+U single point with band energies, 2 runs (40 atoms, 64 k-points, spin-polarised): 53 s (bands at 16 k-points) and 2.0 min (bands at 64 k-points) on 16 vCPUs (AMD EPYC).", "Together these used 4.2 vCPU-hours."]}}